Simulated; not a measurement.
{"material": "amorphous Ga₀.₈Ta₀.₂O₁.₇ on monolayer WS₂", "family": "amorphous insulators on monolayer channels", "design": {"channel": "WS2", "host": "Ga", "guest": "Ta", "share": 0.2, "nitrogen": 0}, "what": "one cell of amorphous Ga₀.₈Ta₀.₂O₁.₇", "formula": "Ga35Ta9O75", "method": "Quenched from the melt with the learned potential PET-MAD, which also gave the vibrations, and relaxed with its cell in r²SCAN (our DFT code). The gap with vibrations is from one snapshot, so its difference from the gap at rest is noisy. A gap is at Γ. It passes over one filled level for every 20 anions, and up to as many empty ones that are spread over fewer than ten atoms. The optical permittivity is from r²SCAN in VASP.", "check_against_measurements": {"summary": "This method failed its check, against 20 barriers for holes by photoemission on MoS₂ and WS₂ of one or more layers. A change of insulator was 1.31 eV off (root mean square), where 0.5 was allowed and predicting no change gives 1.28. The values were 1.0 eV off, and the worst, one each of TiO₂ and ZnO, 2.5 eV. Three changes of channel on silica were 0.95 eV off, against 0.57. Six conduction edges by internal photoemission were from 0.4 eV too low to 1.4 eV too high. These figures are from before hydrogen was tethered to the anions in the melt. The channel's gap, which the barrier for electrons subtracts, is unchecked, as are the density, the permittivity and the bonds.", "properties": {}}, "caveats": ["By our own rule, a cell is partly crystallised if its cations' strongest Bragg peak is over half a perfect crystal's. Glassy ones have 0.15 to 0.4 of it, and some lie between.", "The hybrid's gaps of these glasses can miss those of real films by about 2 eV either way. Silica's is 9.9 eV against a measured 8.9 (Afanas'ev and Stesmans, 2000)."], "quench_ps": 15.3, "partly_crystallised": false, "density_g_cm3": 5.667, "optical_permittivity_zz": 3.517, "gap_ev": {"r2scan": 3.433, "hse06": 4.565, "dielectric_dependent_pbe0": 5.654, "dielectric_dependent_pbe0_with_vibrations": 5.387}, "cations": {"Ga": {"anions_around": 4.457, "median_bond_angstrom": 1.888}, "Ta": {"anions_around": 6.222, "median_bond_angstrom": 2.009}}, "largest_force_left_ev_angstrom": 0.046, "structure_from_learned_potential": {"lattice_angstrom": [[11.614, 0.0, 0.0], [0.0, 11.614, 0.0], [0.0, 0.0, 11.614]], "sites_fractional": [["O", 0.6929, 0.2773, 0.8969], ["O", 0.672, 0.9611, 0.4302], ["O", 0.5524, 0.2143, 0.0886], ["O", 0.9795, 0.9281, 0.8724], ["O", 0.8113, 0.5291, 0.2495], ["O", 0.1324, 0.7791, 0.016], ["O", 0.1577, 0.5888, 0.5508], ["Ta", 0.1923, 0.0734, 0.7276], ["O", 0.4272, 0.6026, 0.0848], ["O", 0.9584, 0.755, 0.5823], ["O", 0.6224, 0.3785, 0.684], ["O", 0.5753, 0.7845, 0.2774], ["O", 0.252, 0.7088, 0.212], ["O", 0.3569, 0.8616, 0.0718], ["Ga", 0.1944, 0.2815, 0.9715], ["O", 0.9038, 0.1474, 0.9186], ["Ga", 0.6414, 0.102, 0.1715], ["Ga", 0.9127, 0.4569, 0.6511], ["O", 0.2102, 0.1731, 0.856], ["Ta", 0.7844, 0.4978, 0.0988], ["O", 0.1728, 0.8151, 0.447], ["Ga", 0.2225, 0.3687, 0.2651], ["Ta", 0.5109, 0.975, 0.4247], ["Ga", 0.8, 0.2294, 0.0019], ["Ga", 0.8073, 0.7063, 0.6186], ["O", 0.8589, 0.3292, 0.7349], ["Ga", 0.4735, 0.8861, 0.1836], ["O", 0.9923, 0.6734, 0.358], ["O", 0.1095, 0.9456, 0.6616], ["Ga", 0.0127, 0.8073, 0.4417], ["Ga", 0.1493, 0.4986, 0.6841], ["Ga", 0.7747, 0.7009, 0.8995], ["O", 0.5484, 0.6275, 0.6594], ["O", 0.7013, 0.9694, 0.8347], ["Ta", 0.9106, 0.0148, 0.253], ["O", 0.9314, 0.9747, 0.0934], ["Ga", 0.0577, 0.915, 0.0141], ["O", 0.8114, 0.8307, 0.9862], ["O", 0.6122, 0.4661, 0.0883], ["O", 0.7169, 0.0875, 0.0278], ["Ga", 0.5635, 0.6027, 0.9918], ["O", 0.7569, 0.133, 0.644], ["Ga", 0.0758, 0.5448, 0.4201], ["O", 0.7754, 0.5547, 0.6577], ["O", 0.8803, 0.9558, 0.65], ["Ga", 0.3386, 0.5029, 0.8938], ["O", 0.1908, 0.5484, 0.9908], ["O", 0.8664, 0.7391, 0.776], ["O", 0.9431, 0.9381, 0.3929], ["Ga", 0.8527, 0.5935, 0.3833], ["Ga", 0.476, 0.0417, 0.7407], ["O", 0.124, 0.7466, 0.7692], ["Ga", 0.0887, 0.2642, 0.5131], ["Ga", 0.725, 0.8073, 0.1162], ["O", 0.5016, 0.5118, 0.8679], ["O", 0.1215, 0.4804, 0.289], ["O", 0.7043, 0.6565, 0.0765], ["O", 0.4747, 0.8725, 0.7838], ["Ga", 0.5817, 0.1616, 0.9336], ["O", 0.2798, 0.4723, 0.7554], ["O", 0.4494, 0.1165, 0.4647], ["Ga", 0.0414, 0.5116, 0.9278], ["Ga", 0.9137, 0.1065, 0.6043], ["O", 0.8039, 0.8559, 0.241], ["O", 0.5548, 0.5467, 0.3227], ["O", 0.8249, 0.3412, 0.1013], ["O", 0.1606, 0.0318, 0.0308], ["Ga", 0.2637, 0.7046, 0.5251], ["Ga", 0.2351, 0.8373, 0.3016], ["O", 0.0228, 0.1333, 0.2405], ["O", 0.9284, 0.499, 0.4879], ["O", 0.1804, 0.2676, 0.1381], ["O", 0.2617, 0.1016, 0.3226], ["O", 0.7287, 0.5413, 0.8851], ["Ta", 0.1759, 0.0935, 0.1913], ["O", 0.0147, 0.5308, 0.769], ["Ga", 0.8347, 0.9881, 0.9367], ["O", 0.3397, 0.3504, 0.975], ["Ga", 0.7027, 0.2509, 0.7358], ["O", 0.5359, 0.0244, 0.2569], ["O", 0.5942, 0.8902, 0.073], ["Ta", 0.5206, 0.7876, 0.6492], ["O", 0.0288, 0.1484, 0.7148], ["O", 0.5559, 0.9732, 0.6131], ["O", 0.3478, 0.6435, 0.4134], ["Ta", 0.6283, 0.517, 0.753], ["O", 0.382, 0.3726, 0.2168], ["Ga", 0.9742, 0.2526, 0.8172], ["O", 0.3827, 0.8975, 0.3246], ["O", 0.6877, 0.8089, 0.6486], ["Ga", 0.2751, 0.7922, 0.7937], ["O", 0.7587, 0.7015, 0.4524], ["Ga", 0.7191, 0.9745, 0.6704], ["O", 0.3397, 0.6908, 0.8974], ["O", 0.1965, 0.1622, 0.5757], ["O", 0.7776, 0.102, 0.2537], ["O", 0.2525, 0.9433, 0.8445], ["O", 0.9602, 0.1846, 0.4796], ["O", 0.3426, 0.7636, 0.6492], ["O", 0.6099, 0.7286, 0.888], ["Ga", 0.3018, 0.1698, 0.4583], ["Ga", 0.4905, 0.4937, 0.1947], ["Ga", 0.4007, 0.2626, 0.1005], ["Ga", 0.3209, 0.9992, 0.9834], ["O", 0.0582, 0.3474, 0.9184], ["Ga", 0.7116, 0.8244, 0.3645], ["O", 0.3417, 0.0588, 0.6714], ["O", 0.4751, 0.0321, 0.9227], ["Ta", 0.2629, 0.6959, 0.0533], ["O", 0.5579, 0.1701, 0.7744], ["O", 0.0642, 0.3797, 0.6172], ["O", 0.3357, 0.1163, 0.1009], ["Ta", 0.0, 0.8401, 0.7298], ["Ga", 0.4891, 0.6779, 0.3692], ["O", 0.5026, 0.8063, 0.4872], ["O", 0.219, 0.3044, 0.4142], ["Ga", 0.5777, 0.888, 0.9117], ["O", 0.1331, 0.9334, 0.2281], ["O", 0.9175, 0.5537, 0.016]]}, "structure_after_r2scan": {"lattice_angstrom": [[11.65, -0.029, -0.388], [-0.029, 11.821, -0.029], [-0.388, -0.029, 11.223]], "sites_fractional": [["O", 0.6862, 0.2896, 0.8984], ["O", 0.6891, 0.958, 0.4559], ["O", 0.5573, 0.2105, 0.1044], ["O", 0.9876, 0.9383, 0.877], ["O", 0.7911, 0.5712, 0.2179], ["O", 0.1316, 0.7832, 0.0037], ["O", 0.1618, 0.5967, 0.5523], ["Ta", 0.1873, 0.0815, 0.7246], ["O", 0.4042, 0.598, 0.0918], ["O", 0.9574, 0.7597, 0.5826], ["O", 0.6158, 0.3919, 0.6893], ["O", 0.5863, 0.7842, 0.2768], ["O", 0.2476, 0.7306, 0.2175], ["O", 0.3494, 0.8781, 0.0822], ["Ga", 0.1913, 0.2757, 0.976], ["O", 0.9049, 0.168, 0.9244], ["Ga", 0.652, 0.0969, 0.1744], ["Ga", 0.888, 0.4676, 0.6452], ["O", 0.2135, 0.1748, 0.8585], ["Ta", 0.7237, 0.4945, 0.0854], ["O", 0.1804, 0.8097, 0.4487], ["Ga", 0.2203, 0.3646, 0.261], ["Ta", 0.5216, 0.9668, 0.4314], ["Ga", 0.799, 0.2427, 0.0096], ["Ga", 0.8081, 0.7121, 0.6218], ["O", 0.8527, 0.3353, 0.7232], ["Ga", 0.4829, 0.8865, 0.1814], ["O", 0.9899, 0.6563, 0.3601], ["O", 0.1024, 0.9595, 0.6535], ["Ga", 0.0231, 0.7894, 0.4409], ["Ga", 0.1579, 0.4785, 0.6592], ["Ga", 0.8418, 0.6684, 0.9125], ["O", 0.5434, 0.6237, 0.6409], ["O", 0.7271, 0.9723, 0.8333], ["Ta", 0.9185, 0.0013, 0.2532], ["O", 0.9198, 0.9663, 0.0825], ["Ga", 0.0681, 0.9199, 0.0365], ["O", 0.7791, 0.7903, 0.9854], ["O", 0.5856, 0.4314, 0.1153], ["O", 0.7187, 0.1019, 0.0259], ["Ga", 0.5012, 0.6527, 0.9642], ["O", 0.756, 0.139, 0.642], ["Ga", 0.0689, 0.5234, 0.4261], ["O", 0.7687, 0.5681, 0.6773], ["O", 0.8808, 0.9621, 0.647], ["Ga", 0.335, 0.4715, 0.9019], ["O", 0.2069, 0.5556, 0.9702], ["O", 0.8856, 0.7417, 0.7802], ["O", 0.9573, 0.9238, 0.3946], ["Ga", 0.8416, 0.5967, 0.3712], ["Ga", 0.4682, 0.0414, 0.7518], ["O", 0.1352, 0.7635, 0.7642], ["Ga", 0.0885, 0.2467, 0.4739], ["Ga", 0.7029, 0.7764, 0.1289], ["O", 0.4867, 0.5183, 0.8697], ["O", 0.1281, 0.4757, 0.2912], ["O", 0.6267, 0.6463, 0.0756], ["O", 0.4993, 0.8918, 0.8056], ["Ga", 0.5756, 0.175, 0.9368], ["O", 0.272, 0.4346, 0.7575], ["O", 0.4532, 0.1062, 0.4537], ["Ga", 0.0576, 0.5156, 0.9067], ["Ga", 0.909, 0.1091, 0.5977], ["O", 0.805, 0.8468, 0.2387], ["O", 0.5643, 0.5511, 0.3332], ["O", 0.8192, 0.3653, 0.1001], ["O", 0.1648, 0.0472, 0.0429], ["Ga", 0.2751, 0.6985, 0.5213], ["Ga", 0.2363, 0.8647, 0.3088], ["O", 0.0183, 0.1285, 0.2339], ["O", 0.9025, 0.4952, 0.484], ["O", 0.1674, 0.2648, 0.135], ["O", 0.2317, 0.0293, 0.3643], ["O", 0.7293, 0.539, 0.909], ["Ta", 0.1772, 0.1042, 0.2161], ["O", 0.0235, 0.5102, 0.7378], ["Ga", 0.8542, 0.0136, 0.932], ["O", 0.3413, 0.3375, 0.9905], ["Ga", 0.6922, 0.2561, 0.7301], ["O", 0.5568, 0.0129, 0.2605], ["O", 0.5937, 0.8825, 0.0609], ["Ta", 0.5297, 0.788, 0.6714], ["O", 0.0259, 0.1596, 0.7135], ["O", 0.5503, 0.9702, 0.6177], ["O", 0.3623, 0.6354, 0.4175], ["Ta", 0.6182, 0.5305, 0.7585], ["O", 0.3783, 0.3759, 0.2334], ["Ga", 0.969, 0.2631, 0.8141], ["O", 0.3975, 0.892, 0.3287], ["O", 0.6944, 0.8131, 0.6581], ["Ga", 0.284, 0.8117, 0.7948], ["O", 0.7584, 0.7018, 0.4537], ["Ga", 0.72, 0.9793, 0.6571], ["O", 0.3583, 0.7247, 0.9135], ["O", 0.197, 0.1795, 0.5801], ["O", 0.7884, 0.0874, 0.2635], ["O", 0.2582, 0.9591, 0.8423], ["O", 0.9561, 0.1689, 0.4631], ["O", 0.3546, 0.7705, 0.6558], ["O", 0.5922, 0.714, 0.8371], ["Ga", 0.3039, 0.1149, 0.488], ["Ga", 0.4766, 0.5017, 0.2076], ["Ga", 0.4121, 0.2605, 0.1269], ["Ga", 0.3196, 0.0179, 0.997], ["O", 0.0641, 0.3546, 0.9121], ["Ga", 0.7249, 0.833, 0.3718], ["O", 0.3355, 0.0502, 0.6527], ["O", 0.4448, 0.0794, 0.9234], ["Ta", 0.2616, 0.7063, 0.0591], ["O", 0.5621, 0.1653, 0.7672], ["O", 0.0961, 0.3911, 0.5312], ["O", 0.3385, 0.1237, 0.1502], ["Ta", 0.0045, 0.8502, 0.7301], ["Ga", 0.5044, 0.6785, 0.3872], ["O", 0.5182, 0.8018, 0.4956], ["O", 0.2043, 0.2349, 0.3576], ["Ga", 0.6417, 0.8608, 0.9056], ["O", 0.1122, 0.9321, 0.2116], ["O", 0.9497, 0.5823, 0.9869]]}, "run_times": ["r²SCAN and HSE06 on the channel in our DFT code, 2 runs (3 to 12 atoms): 22 to 28 s each on 16 vCPUs (AMD EPYC, Intel Xeon).", "melt, quench and vibrations of the glass with PET-MAD, 6 runs (119 atoms): 1,304 to 4,100 s each on 4 vCPUs (AMD EPYC, Intel Xeon).", "r²SCAN relaxation of the glass in our DFT code, 6 runs (119 atoms): 457 to 924 s each on 16 vCPUs (AMD EPYC, Intel Xeon).", "levels of the glass in our DFT code, once with HSE06 and twice with dielectric-dependent PBE0, 6 runs (119 atoms): 410 to 1,255 s each on 16 vCPUs (AMD EPYC, Intel Xeon).", "melt and quench of the film with PET-MAD, 16 runs (136 atoms): 1,053 to 2,653 s each on 4 vCPUs (AMD EPYC, Intel Xeon).", "relaxation of the sheet on the film with PET-MAD and D3, 16 runs (172 atoms): 337 to 1,108 s each on 4 vCPUs (AMD EPYC, Intel Xeon).", "r²SCAN+rVV10 relaxation of the stack in our DFT code, 16 runs (172 atoms): 67 to 192 s each on 16 vCPUs (AMD EPYC, Intel Xeon)."]}